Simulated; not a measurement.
{"formula": "AgIn3P2Te2", "space_group": "P-4m2", "property": "spin–orbit splittings at the band edges", "method": {"name": "r²SCAN with spin–orbit coupling", "program": "dft", "known_error": "In our tests on 11 semiconductors with no atom heavier than tellurium, r²SCAN's split-off energies were typically 5% under the measured ones (in Carrier and Wei, arXiv:cond-mat/0403409), while its gaps are usually too narrow, and its spin splittings have had only one test against measurement (Sakano et al., arXiv:1205.3005)."}, "notes": ["The bands, and so the gap, were made self-consistent with spin–orbit coupling, with no atom moved.", "The remaining notes are on the crystal's structure and ground state.", "The ground state's two gaps alone don't show whether spin–orbit coupling has inverted the bands.", "r²SCAN+rVV10 puts Cu's and Ag's filled d levels too high, so such a compound's gap is typically 0.6 to 1.1 eV too narrow, and can close.", "With spin–orbit coupling a gap in r²SCAN+rVV10 is usually too narrow, unless the bands are inverted, so it needn't be nearer the real one than the gap without."], "caution": "Some of these results are doubtful; see the notes after them.", "structure": {"cell": {"a": 4.299, "c": 12.637}, "sites": [["Ag", "1a", 0, 0, 0], ["In", "1d", 0, 0, 0.5], ["In", "2f", 0.5, 0.5, 0.2754], ["P", "2g", 0, 0.5, 0.3876], ["Te", "2g", 0, 0.5, 0.8642]], "relaxed_in": "r²SCAN+rVV10", "starting_structure": "a calculated one, made by putting other elements into a structure from the Materials Project or the Crystallography Open Database and relaxing it with the learned potential PET-OMat"}, "values": {"r²SCAN_gap_without_the_coupling_eV": 0.35, "r²SCAN_gap_with_the_coupling_eV": 0.23, "valence_top_at": "Γ", "conduction_bottom_at": "Γ", "valence_spin_splitting_meV": 4, "valence_spin_splitting_coefficient_α_eV_Å": 0.48, "conduction_spin_splitting_meV": 1, "conduction_spin_splitting_coefficient_α_eV_Å": 0.27}, "ground_state": {"method": "r²SCAN+rVV10", "program": "dft", "energy_above_hull_meV_per_atom": 25, "magnetic_order": "none"}, "notes_on_the_results": {"notes": ["In so narrow a gap the coupling may have inverted the bands, which this calculation doesn't check.", "r²SCAN's gap with the coupling, 0.23 eV, is well under HSE06's with spin–orbit coupling, 0.57, which can make the spin splittings many times too large.", "Without the coupling, the valence edge at Γ has three levels within 516 meV. With it, the second pair of levels there lies 180 meV lower than the first, and the third 711 meV lower. The closest fit to one threefold level has a split-off energy of 378 meV. That doesn't count as a value, since levels so far apart may be unrelated, and fit by chance.", "Without the coupling, the conduction edge isn't a threefold level that lies clear of the other bands, so it gets no split-off energy.", "Spins at the valence edge: the band's two branches lie 3.7 meV apart. The edge lies 0.004 Å⁻¹ from Γ, where time reversal makes them meet, and under 1 meV higher than the band there. Near Γ they part by 2αk, with a linear coefficient α of 0.48 eV Å across [0 0 1] and next to nothing along it. The two branches carry next to no spin.", "Spins at the conduction edge: the band's two branches lie 1.1 meV apart. Near Γ they part by 2αk, with a linear coefficient α of 0.27 eV Å across [0 0 1] and next to nothing along it. The spins turn the opposite way to k as k goes round the point, in Dresselhaus's pattern. Their component along any one axis makes up at most 50% of their squared length, with each direction of k weighted by its splitting squared."]}, "run_times": {"this_property": ["r²SCAN single point, 2 runs (8 atoms): 4 s (36 k-points) and 8 s (144 k-points) on 4 vCPUs (AMD EPYC).", "r²SCAN single point with band energies, 3 runs (8 atoms, 100 k-points): from 6 s (bands at 3 k-points) to 19 s (bands at 78 k-points) on 4 vCPUs, summing to 38 s.", "r²SCAN+SOC single point with band energies (8 atoms, 100 k-points, with a search for the band edges): 3.5 min on 16 vCPUs (Intel Xeon).", "Together these used 59 vCPU-minutes."]}}